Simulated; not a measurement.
{"series": "A free film of tetragonal (P4₂/nmc) HfO2 with (101) faces, 3 layers of cations thick, bare", "what_changes": "the strain", "about": "These values are gathered from the members' own records, and the series may have further members that aren't given here. A pair of members is compared in the methods that have both. The methods disagree on it if two put it in opposite orders, each by more than any stated margin, and it's otherwise too close to tell if one is within that margin. Signs are counted likewise. A percentage is null where the mean size is within the margin. Agreement between methods doesn't show that they're right.", "quantities": [{"quantity": "the film's energy over the compound's usual crystal, in meV per cation", "methods_and_checks": ["Single points, in VASP unless another code is named, on r²SCAN+rVV10 structures that the learned potential PET-MAD searched, at 0 K with static nuclei. One-shot HSE06 is HSE06's energy and levels on r²SCAN+rVV10's orbitals, without self-consistency. r²SCAN+rVV10's bare surface energies, as means over Wulff shapes, against 17 measured on oxides, nearly all by calorimetry on powders: 28% off on average (our mark is 25%), and 7 are too large in size; the changes between them are 79% off (mark 50%), and 37 of 49 go the right way. This missed our marks. The measurements disagree too: monoclinic ZrO2 has 3.45 J/m² by its heat of solution (Radha et al., 2009), and 1.93 by that of adsorbing water (Drazin and Castro, 2015). r²SCAN+rVV10's shifts of the outer atoms, against 18 from diffraction on TiO2, Al2O3, MgO and ZnO: 64% off on average (our mark is 40%), and 12 are too large in size; 16 of 18 have the right sign. This missed our marks. A search with twice the effort, from another seed, found a lower form, by over 0.02 J/m², in 0 of 40 bare films that keep their phase. The largest gain was 0.00 J/m², or 0% of their mean surface energy. The records give the forms so found, but a film with no such start may have missed as much."], "members": [{"member": "at its crystal's own lattice", "note": "A film that we count as having left this phase is 0.05 J/m² lower in r²SCAN+rVV10.", "r²SCAN+rVV10": 845.3, "r²SCAN": 754.5, "PBEsol": 707.6, "LDA": 797.5, "one-shot HSE06": 710.1, "HSE06": 708.2}, {"member": "with its lattice free", "note": "It has left its phase, as it was cut, and its middle fits the cubic (Fm-3m) crystal.", "r²SCAN+rVV10": 708.8, "r²SCAN": 636.8, "PBEsol": 581.5, "LDA": 624.7, "one-shot HSE06": 587.1, "HSE06": 585.9}], "agreement": {"margin": 5.0, "all methods": {"on_each_member's_sign": {"agree": 2, "disagree": 0}, "on_each_pair's_order": {"agree": 1, "disagree": 0}}, "r²SCAN against r²SCAN+rVV10": {"on_each_member's_sign": {"agree": 2, "disagree": 0}, "on_each_pair's_order": {"agree": 1, "disagree": 0}, "mean_difference": -81.4, "mean_absolute_difference_as_percent_of_the_mean_size": 10.5, "mean_absolute_difference_in_changes_between_members_as_percent_of_their_mean_size": 13.8}, "PBEsol against r²SCAN+rVV10": {"on_each_member's_sign": {"agree": 2, "disagree": 0}, "on_each_pair's_order": {"agree": 1, "disagree": 0}, "mean_difference": -132.0, "mean_absolute_difference_as_percent_of_the_mean_size": 17.1, "mean_absolute_difference_in_changes_between_members_as_percent_of_their_mean_size": 7.6}, "LDA against r²SCAN+rVV10": {"on_each_member's_sign": {"agree": 2, "disagree": 0}, "on_each_pair's_order": {"agree": 1, "disagree": 0}, "mean_difference": -65.9, "mean_absolute_difference_as_percent_of_the_mean_size": 8.5, "mean_absolute_difference_in_changes_between_members_as_percent_of_their_mean_size": 26.6}, "one-shot HSE06 against r²SCAN+rVV10": {"on_each_member's_sign": {"agree": 2, "disagree": 0}, "on_each_pair's_order": {"agree": 1, "disagree": 0}, "mean_difference": -128.0, "mean_absolute_difference_as_percent_of_the_mean_size": 16.5, "mean_absolute_difference_in_changes_between_members_as_percent_of_their_mean_size": 9.9}, "HSE06 against r²SCAN+rVV10": {"on_each_member's_sign": {"agree": 2, "disagree": 0}, "on_each_pair's_order": {"agree": 1, "disagree": 0}, "mean_difference": -130.0, "mean_absolute_difference_as_percent_of_the_mean_size": 16.7, "mean_absolute_difference_in_changes_between_members_as_percent_of_their_mean_size": 10.4}}}, {"quantity": "the film's gap, in eV", "methods_and_checks": ["Single points, in VASP unless another code is named, on r²SCAN+rVV10 structures that the learned potential PET-MAD searched, at 0 K with static nuclei. One-shot HSE06 is HSE06's energy and levels on r²SCAN+rVV10's orbitals, without self-consistency. The crystals' ionisation energies in HSE06, one-shot or self-consistent, against 9 from photoemission on oxides and GaN: 7% off on average (our mark is 10%), and 3 are too large in size; the changes between them are 71% off (mark 50%), and 24 of 27 go the right way. This missed our marks. A search with twice the effort, from another seed, found a lower form, by over 0.02 J/m², in 0 of 40 bare films that keep their phase. The largest gain was 0.00 J/m², or 0% of their mean surface energy. The records give the forms so found, but a film with no such start may have missed as much. One-shot gaps are wider than self-consistent ones by 10% in TiO2, 32% in CeO2, and within 5% of them in our other compounds that had both."], "members": [{"member": "at its crystal's own lattice", "note": "A film that we count as having left this phase is 0.05 J/m² lower in r²SCAN+rVV10.", "r²SCAN+rVV10": 4.82, "one-shot HSE06": 6.1, "HSE06": 5.98}, {"member": "with its lattice free", "note": "It has left its phase, as it was cut, and its middle fits the cubic (Fm-3m) crystal.", "r²SCAN+rVV10": 4.83, "one-shot HSE06": 6.02, "HSE06": 5.92}], "agreement": {"margin": 0.05, "all methods": {"on_each_member's_sign": {"agree": 2, "disagree": 0}, "on_each_pair's_order": {"agree": 0, "disagree": 0, "too_close_to_tell": 1}}, "one-shot HSE06 against r²SCAN+rVV10": {"on_each_member's_sign": {"agree": 2, "disagree": 0}, "on_each_pair's_order": {"agree": 0, "disagree": 0, "too_close_to_tell": 1}, "mean_difference": 1.23, "mean_absolute_difference_as_percent_of_the_mean_size": 25.6, "mean_absolute_difference_in_changes_between_members_as_percent_of_their_mean_size": null}, "HSE06 against r²SCAN+rVV10": {"on_each_member's_sign": {"agree": 2, "disagree": 0}, "on_each_pair's_order": {"agree": 0, "disagree": 0, "too_close_to_tell": 1}, "mean_difference": 1.12, "mean_absolute_difference_as_percent_of_the_mean_size": 23.3, "mean_absolute_difference_in_changes_between_members_as_percent_of_their_mean_size": null}}}]}